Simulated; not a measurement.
{"formula": "KSr2OsO5", "space_group": "Immm", "property": "relaxed structure and formation energy", "method": {"name": "r²SCAN", "program": "dft", "known_error": "On oxides and halides in our tests, it missed measured formation enthalpies by 0.07 eV per atom and volumes by 1% on average. Its competing phases and elements may have used any of our builds. Put on one zero, their energies agreed within 0.13 meV per atom in nine of ten, but about one magnetic run in fifty ended in another state."}, "notes": ["A learned potential took the relaxation's first steps, and DFT finished it. No distortion of lower symmetry was looked for, except any that an order of spins or orbitals brings, so the crystal may be unstable against one.", "The values with spin–orbit coupling rest on a further run, with no atom moved and the spins started along c. All the others leave it out.", "The hull is built from a list of measured and predicted phases of these elements, in the same method. Most of those were relaxed by a learned potential and then loosely by DFT, which in a few left the potential's cell as it was.", "In our tests the cohesive energies of 22 transition metals missed by 0.4 eV per atom on average, and a compound carries its elements' errors in proportion.", "A label such as O1 counts that element's sites, in the structure's order.", "The formation energy is relative to bcc K, fcc Sr (ferromagnetic in r²SCAN, unlike the real metal; the moments lower that metal by about 8 meV per Sr atom), hcp Os and O₂ molecules.", "Our list of phases has no other structure of this formula, so none was compared.", "Its gap is called direct or indirect in the zone of the magnetic cell, which is twice as large as the crystal's primitive cell and folds its bands.", "With spin–orbit coupling a gap in r²SCAN is usually too narrow, so it needn't be nearer the real one than the gap without.", "The magnetic orders were compared without spin–orbit coupling, which is strong on Os, and can change which is lowest.", "r²SCAN can choose the wrong magnetic order, or give one to a crystal that really has none."], "caution": "Some of these results are doubtful; see the notes after them.", "values": {"formation_energy_eV_per_atom": -2.213, "energy_above_hull_meV_per_atom": 0, "cohesive_energy_eV_per_atom": 5.19, "band_gap_eV": 1.32, "gap_is_direct": false, "least_direct_gap_eV": 1.36, "density_g_per_cm3": 5.9, "volume_Å3_per_atom": 15.16, "magnetic_order": "antiferromagnetic", "kind_of_order_is_decided_in_this_method": true, "net_moment_μB_per_formula_unit": 0.0, "formation_energy_with_spin_orbit_eV_per_atom": -2.214, "band_gap_with_spin_orbit_eV": 1.16, "dimensions_of_bonding": 3, "is_polar": false, "nearest_neighbours_Å": {"Os–O": 1.94, "Sr–O": 2.44, "K–O": 2.98}, "neighbours": {"K": "10 O (8 at 2.98 and 2 at 3.07 Å)", "Sr": "7 O (2 at 2.44, 1 at 2.55 and 4 at 2.59 Å)", "Os": "6 O (2 at 1.94 and 4 at 1.99 Å) [OsO₆ octahedron, angles 85 to 95°]", "O1": "2 Os at 1.94 Å (180° apart), 2 Sr at 2.55 Å and 2 K at 3.07 Å", "O2": "1 Os at 1.99 Å, 3 Sr (1 at 2.44 and 2 at 2.59 Å) and 2 K at 2.98 Å"}, "shortest_distances_of_other_pairs_Å": {"Sr–Os": 3.2, "K–Os": 3.63, "Sr–Sr": 3.69, "K–Sr": 3.73, "K–K": 3.87, "Os–Os": 3.87}, "lowest_mixture_of_other_formulas": [{"formula": "Sr3OsO6", "space_group": "P-1", "share_of_atoms": 0.648, "formation_energy_eV_per_atom": -2.449, "structure_is_by_analogy": true}, {"formula": "K4OsO5", "space_group": "P-1", "share_of_atoms": 0.278, "formation_energy_eV_per_atom": -1.57, "structure_is_by_analogy": true}, {"formula": "SrO", "space_group": "Fm-3m", "share_of_atoms": 0.056, "formation_energy_eV_per_atom": -2.976, "structure_is_from": "the Materials Project"}, {"formula": "Os", "share_of_atoms": 0.018}], "energy_above_that_mixture_meV_per_atom": -24}, "structure": {"cell": {"a": 3.871, "b": 6.14, "c": 11.485}, "sites": [["K", "2a", 0, 0, 0], ["Sr", "4j", 0.5, 0, 0.2779], ["Os", "2c", 0.5, 0.5, 0], ["O", "2d", 0.5, 0, 0.5], ["O", "8l", 0, 0.2184, 0.3724]], "relaxed_in": "r²SCAN", "before_relaxation": {"source": "a calculated one from the Alexandria database", "space_group": "Immm", "cell": {"a": 3.845, "b": 6.227, "c": 11.657}, "sites": [["K", "2a", 0, 0, 0], ["Sr", "4j", 0.5, 0, 0.2774], ["Os", "2c", 0.5, 0.5, 0], ["O", "2d", 0.5, 0, 0.5], ["O", "8l", 0, 0.2191, 0.3717]]}}, "notes_on_the_results": {"notes": ["Through its 7 O, Sr shares faces with 2 Os, edges with 6 Sr, and corners with 1 Sr and 2 Os. Through its 6 O, Os shares faces with 4 Sr, and corners with 4 Sr and 2 Os (Os–O–Os 180°). That count leaves out K.", "The relaxed crystal is itself among the listed phases, one from Alexandria.", "Without a U, the gap in r²SCAN of a compound with moments on an open d shell can be several times too narrow."]}, "run_times": {"relaxation_and_ground_state": ["The learned potential PET-MAD, first guess at the structure, which DFT may not use (9 atoms): 18 s on 4 vCPUs (AMD EPYC).", "r²SCAN single point, 10 runs: from 6 s (9 atoms, 96 k-points, light settings) to 20 s (9 atoms, 360 k-points, spin-polarised) on 4 vCPUs (AMD EPYC), summing to 99 s.", "r²SCAN single point, 2 runs (spin-polarised): 7 s (18 atoms, 150 k-points) and 9 s (36 atoms, 40 k-points, light settings) on 16 vCPUs (AMD EPYC).", "r²SCAN relaxation, 2 runs (spin-polarised): 9 s (18 atoms, 32 k-points, 6 steps) and 20 s (9 atoms, 300 k-points, 9 steps) on 16 vCPUs (Intel Xeon).", "r²SCAN single point with band energies, 3 runs (18 atoms, 150 k-points, spin-polarised): from 9 s (bands at 15 k-points) to 26 s (bands at 84 k-points) on 16 vCPUs, summing to 58 s.", "r²SCAN single point with band energies (18 atoms, 3×3×3 k-mesh, bands at 10 k-points, spin-polarised): 10 s on 4 vCPUs (AMD EPYC).", "r²SCAN+SOC single point with band energies, 2 runs (18 atoms, 3×3×3 k-mesh): 11 s (bands at 10 k-points) and 11 s (with a search for the band edges over many further k-points) on 16 vCPUs (AMD EPYC).", "Together these used 42 vCPU-minutes."]}}